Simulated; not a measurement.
{"formula": "VCr2Ge", "space_group": "P4_2/mmc", "property": "plasma frequency and Fermi velocity", "method": {"name": "r²SCAN", "program": "The DFT code and BoltzTraP2 26.3.1", "known_error": "In our tests on 28 metals, its plasma frequencies missed the measured ones by 13% in the median and were mostly too high, most of all in the magnets Fe and FeSn, at 1.7 and 2.6 times the measured."}, "notes": ["BoltzTraP2 interpolated the bands from 317 irreducible k-points. The sums over the Fermi surface are at 300 K, without spin–orbit coupling, averaged over magnetic domains. The plasma frequency is Drude's, unscreened. All electrons are taken to have one mean free path λ, which isn't calculated. Correlations that make electrons heavier are left out.", "These are the figures of the magnetic order that is given, and can change much with that order.", "The remaining notes are on the crystal's structure and ground state.", "r²SCAN puts the magnetic metals Cr, Fe and Co too low in energy beside many of their compounds, so one that has been made can seem unstable, most of all where that element is among its competing phases.", "r²SCAN can give a metal moments that are too large, or that the real one lacks, and can choose the wrong order."], "caution": "The crystal's structure or ground state is in some doubt; see the notes after the results.", "values": {"plasma_frequency_eV": 3.25, "rms_fermi_velocity_1e5_m_per_s": 3.27, "resistivity_times_mean_free_path_1e-16_ohm_m2": 15.8, "lowest_plasma_frequency_eV": 2.85, "highest_plasma_frequency_eV": 3.93, "resistivity_times_mean_free_path_along_best_axis_1e-16_ohm_m2": 11.9, "resistivity_times_mean_free_path_along_worst_axis_1e-16_ohm_m2": 18.9}, "structure": {"cell": {"a": 4.677, "c": 4.654}, "sites": [["V", "2e", 0, 0, 0.25], ["Cr", "4k", 0.251, 0.5, 0.5], ["Ge", "2c", 0, 0.5, 0]], "relaxed_in": "r²SCAN", "starting_structure": "a calculated one from the Open Quantum Materials Database"}, "ground_state": {"method": "r²SCAN", "program": "dft", "energy_above_hull_meV_per_atom": 44, "magnetic_order": "antiferromagnetic"}, "notes_on_the_results": {"notes": ["The plasma frequency is 2.85 eV in the ab plane and 3.93 along c, with a root mean square of 3.25. On their own k-mesh, these sums have 0.48 states per eV and atom at the Fermi level.", "The resistivity times λ is 18.9 × 10⁻¹⁶ Ω m² in the ab plane and 11.9 along c, with a harmonic mean of 15.8.", "The remaining notes are on the crystal's structure and ground state.", "The crystal lies 44 meV per atom above another structure of this formula, one built by analogy with a form of Mn₂VGe, in space group Fm-3m.", "In its magnetic order, a distortion strains the crystal by up to 0.6%, which is averaged out in the structure that is given."]}, "run_times": {"this_property": ["r²SCAN single point with band energies, 3 runs (8 atoms, 864 k-points, spin-polarised): from 46 s (bands at 124 k-points) to 61 s (bands at 320 k-points) on 16 vCPUs (Intel Xeon), summing to 2.6 min.", "BoltzTraP2, band interpolation and Boltzmann transport, 2 runs (8 atoms, 12 bands): 5 s (124 irreducible k-points) and 5 s (317 irreducible k-points) on 4 vCPUs (AMD EPYC).", "Together these used 43 vCPU-minutes."]}}